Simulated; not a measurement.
{"formula": "BaPdPtAl", "space_group": "R3m", "property": "optical response and colour of a metal", "method": {"name": "r²SCAN", "program": "dft", "known_error": "In our tests on 21 metals, its reflectance near 633 nm missed the measured one by 4 percentage points in the median, but by 19 to 28 in copper, TiN and AuAl₂, and in an earlier test by 38 in VN."}, "notes": ["The spectrum is that of independent particles, without local fields or spin–orbit coupling. The free electrons' damping isn't calculated, but taken as 0.1 eV. The transitions between bands are smeared by 0.1 eV, and their lifetimes, which would smooth peaks and dips, are left out.", "A reflectance is a flat surface's at normal incidence, and the colour is that of its mirror reflection in daylight. They and ε are means over polarisations. The film is free-standing and has that mean ε, and the sunlight is AM1.5G. The sphere is far smaller than the wavelength, and a value for a range is a mean over photon energy. The dip is the lowest clear local minimum from 390 to 750 nm, and its place is only rough.", "The lowest plasmon is taken as the first energy at which ε₁ rises through zero with an ε₂ under 2, or under 5 if that zero is sharp. The strongest peak of energy loss can lie far higher. Over 8 eV ε₁ often grazes zero, so the plasmon can be many eV wide, and another zero could have counted. Its energy hasn't been tested against measurement."], "structure": {"cell": {"a": 4.36, "c": 17.188}, "sites": [["Ba", "3a", 0, 0, 0], ["Pd", "3a", 0, 0, 0.1989], ["Pt", "3a", 0, 0, 0.8001], ["Al", "3a", 0, 0, 0.4943]], "relaxed_in": "r²SCAN", "starting_structure": "a calculated one from the Alexandria database"}, "values": {"unscreened_plasma_energy_of_free_electrons_eV": 4.41, "least_unscreened_plasma_energy_over_polarisations_eV": 2.65, "polarisation_of_plasmon_and_onset": "across c", "lowest_plasmon_eV": 23.24, "interband_onset_eV": null, "reflectance_percent": {"450 nm": 43, "550 nm": 52, "633 nm": 55, "650 nm": 57}, "permittivity_at_633_nm": {"ε1": -4.7, "ε2": 10}, "dip_in_reflectance": {"wavelength_nm": 470, "reflectance_percent": 42}, "interband_ε2": {"0.5 eV": 71, "0.75 eV": 37, "1 eV": 35, "1.25 eV": 20, "1.5 eV": 13, "2 eV": 10, "3 eV": 9.1, "5 eV": 3.7}, "plasmonic_quality_−ε1/ε2_at_633_nm": 0.45, "colour_CIELAB": {"L*": 77, "a*": 1, "b*": 9, "C*": 9}, "sunlight_absorbed_by_an_opaque_piece_percent": 40, "daylight_through_a_10_nm_film_percent": 41, "width_of_hyperbolic_range_eV": 0.0, "absorption_of_a_small_sphere_in_water_um2_per_um3": {"400 to 700 nm": 24, "700 to 1350 nm": 5.5}, "mean_interband_ε2_from_800_to_2500_nm": 32}, "ground_state": {"method": "r²SCAN", "program": "dft", "energy_above_hull_meV_per_atom": 36, "magnetic_order": "none"}, "notes_on_the_results": {"notes": ["The free electrons' plasma energy is 4.41 eV (5.1 across c and 2.7 along c). The plasmon is given for light polarised across c, where the crystal conducts best. That polarisation's ε₁ first rises through zero at 6.38 eV, but with an ε₂ of 2.0 that is too damped to count as a plasmon. With such a loss a zero counts only if its width is under a fifth of its energy, and this one's width is 2.16 eV. The lowest zero that is sharp, or has little loss, is the plasmon at 23.24 eV.", "Up to 8 eV, the mean ε₂ of the transitions between bands has a local peak of 3.6 at 7.4 eV. For light polarised across c, the ε₂ of the transitions between bands is already over 1 at 0.3 eV, the lowest energy that is looked at, so no onset is given. A clear window, in which it stays under 1 just above the plasmon, is looked for only where the plasmon lies under 5 eV.", "At 633 nm, by axis, ε is −8.4 + 10i across c and 2.6 + 10i along c. Depending on the polarisation, it reflects 64% across c and 38% along c, a contrast of 26 points.", "The absorption of a small sphere of it in water has no strong, clear peak between 0.5 and 5 eV, but rises to 107 μm² per μm³ by 5 eV. The sphere's plasmon needs ε₁ near −3.5 and a small ε₂.", "From 0.66 eV to 4.53 eV, ε₁ is negative for one polarisation and positive for another, and that is the widest of several such stretches. But to count as hyperbolic it has to be larger in size than ε₂ in both, and no such range is 0.05 eV wide. Within that stretch it comes nearest at 0.88 eV, where ε is −37 + 46i across c and 11 + 15i along c."]}, "run_times": {"this_property": ["r²SCAN single point with independent-particle optics (4 atoms, 700 k-points, 175-point k-mesh for the optics, 67 bands, k·p interpolation between the k-points): 33 s on 4 vCPUs (AMD EPYC)."]}}